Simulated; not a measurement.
{"formula": "La3BiTe3", "space_group": "R-3", "property": "refractive index and optical absorption", "method": {"name": "r²SCAN+rVV10 by independent particles, moved to HSE06's gap, without excitons, local fields, phonons or spin–orbit coupling", "program": "dft", "known_error": "In our test on PbTe, whose gap spin–orbit coupling nearly closes, this method falsely made it a solar cell of 28% efficiency."}, "notes": ["If p, d or f levels of Bi and Te form a band edge, spin–orbit coupling mixes them, which can brighten a weak or forbidden transition, though not one that parity forbids, and can shrink the spread between polarisations. r²SCAN+rVV10 misplaces the f levels of La, so the transitions from or to them are unreliable.", "The onsets share the error of HSE06's gap. In our tests on 56 compounds of Tl, Pb or Bi, HSE06 without spin–orbit coupling missed the measured gap by 0.5 eV on average, and was usually too wide.", "Coordinates of k are in the reciprocal axes of the conventional cell.", "The remaining notes are on the crystal's structure and ground state.", "The ground state's two gaps alone don't show whether spin–orbit coupling has inverted the bands.", "Without spin–orbit coupling, the gap in r²SCAN+rVV10 of a compound of Pb, Bi or Po can be far wider than the real one, as it is in PbTe and Bi₂Te₃.", "With spin–orbit coupling a gap in r²SCAN+rVV10 is usually too narrow, unless the bands are inverted, so it needn't be nearer the real one than the gap without."], "caution": "Some of these results are doubtful; see the notes after them.", "values": {"refractive_index_at_long_wavelengths": 3.36, "electronic_permittivity": 11.3, "refractive_index_at_589_nm": 3.28, "refractive_index_at_589_nm_by_polarisation": {"across c": 3.28, "along c": 3.27}, "birefringence_at_long_wavelengths": 0.163, "birefringence_at_589_nm": 0.008, "abbe_number": null, "onset_of_direct_absorption_at_1_per_μm_eV": 0.96, "onset_above_band_gap_eV": 0.09, "onset_of_direct_absorption_at_10_per_μm_eV": 1.38, "direct_absorption_at_589_nm_per_μm": 16, "efficiency_of_an_ideal_solar_cell_0.5_μm_thick_by_direct_absorption_percent": 25.9}, "structure": {"cell": {"a": 9.545, "c": 19.482}, "sites": [["La", "18f", 0.0128, 0.3855, 0.4215], ["Bi", "6c", 0, 0, 0.1613], ["Te", "18f", 0.0094, 0.2748, 0.5916]], "relaxed_in": "r²SCAN+rVV10", "starting_structure": "a calculated one from the Alexandria database"}, "ground_state": {"method": "r²SCAN+rVV10", "program": "dft", "energy_above_hull_meV_per_atom": 106, "magnetic_order": "none"}, "notes_on_the_results": {"notes": ["Spin–orbit coupling takes much of HSE06's gap, so this spectrum, which lacks it, may be far from the real one.", "Every transition is moved up by 0.22 eV, which makes the least direct gap 0.91 eV, as in HSE06. The band gap in HSE06 is 0.86 eV, and without phonons nothing is absorbed between the two.", "The transition across r²SCAN+rVV10's least direct gap, at a point near k = (0.04, −0.01, 1.13), is weak: its Kane energy 2|p|²/m is 0.18 eV, as a mean over polarisations (0.26 across c and 0.00 along c). The first transition at that point whose mean Kane energy is 1 eV or more lies 1.73 eV higher.", "Some polarisation reaches 1 per μm at 0.94 eV, and at 1.26 eV all of them do, a spread of 0.33 eV. By axis, it is first reached at 0.94 eV across c and 1.26 eV along c.", "Up to 8 eV, the mean ε₂, smoothed, has peaks of 6.8 at 1.7 eV, 11 at 2.9 eV and 14 at 4.1 eV.", "Light of 589 nm lies above the direct gap, so the index there is the real part of a complex one, which we haven't tested and which can change fast with the wavelength. The mean index rises by 0.5924 from 656 to 486 nm, for an Abbe number of 3.8, which doesn't count, since the crystal absorbs at or near those wavelengths.", "Sunlight (AM1.5G) offers 52.1 mA/cm² above the band gap of 0.86 eV, of which a film 500 nm thick on a mirror, with no reflection at its front, absorbs 48.8. With only the radiative loss of a perfect absorber with that gap, a film's efficiency would be 25.9%.", "Spin–orbit coupling, which is left out, narrows the least direct gap by 0.41 eV, and may move the onsets by as much. A solar cell's efficiency could be far from this one.", "Spin–orbit coupling may invert these bands, which would make this spectrum's edge false."]}, "run_times": {"this_property": ["HSE06 single point with band energies (14 atoms, 50 k-points, bands at 3 k-points): 3.9 min on 32 vCPUs (Intel Xeon).", "r²SCAN+rVV10 single point with independent-particle optics (14 atoms, 4×4×4 k-mesh, 159 empty bands): 19 min on 4 vCPUs (AMD EPYC).", "r²SCAN+rVV10 single point with independent-particle optics (14 atoms, 4×4×4 k-mesh, 1 k-point for the optics, 97 empty bands): 24 s on 16 vCPUs (AMD EPYC).", "Together these used 3.5 vCPU-hours."]}}